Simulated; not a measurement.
{"formula": "Sb2Se3", "space_group": "C2/m", "property": "surface energy and band edges", "of": {"face": "(2 0 1)", "termination": "Se, with Se at 0.58 Å and Sb at 1.17 Å beneath it as cut"}, "method": {"name": "r²SCAN+rVV10 on a slab, with HSE06 for the band edges that are marked so", "program": "dft", "known_error": "In our tests on ten faces, ionisation energies were on average 0.4 eV off in HSE06 and 0.8 in r²SCAN, and up to 1.1 and 1.7 too low (MgO), and seven faces' affinities 0.3 and 0.4 eV off on average, and up to 0.9 and 1.2; the surface energy is untested."}, "notes": ["Layers, chains or molecules can stay where the learned potential left them, with forces under the limit, so the outer atoms' moves are unsure.", "The cut breaks 7.8 Sb–Se (3.11 Å) bonds per nm², for the two new faces together.", "The slab is bare and stoichiometric. A learned potential (PET-OMat) chose its cut and starting positions, from which r²SCAN+rVV10 relaxed it, with its middle held. A reconstruction may have been missed.", "The values leave out spin–orbit coupling.", "The remaining notes are on the crystal's structure and ground state.", "Without spin–orbit coupling, a narrow gap in r²SCAN+rVV10 of a compound of Sb, Te, Hg or Tl can be too wide as well as too narrow."], "caution": "The crystal's structure or ground state is in some doubt; see the notes after the results.", "structure": {"cell": {"a": 14.096, "b": 4, "c": 9.913, "beta": 96.68}, "sites": [["Sb", "4i", 0.1142, 0, 0.4524], ["Sb", "4i", 0.3044, 0, 0.8632], ["Se", "4i", 0.1245, 0, 0.9616], ["Se", "4i", 0.2761, 0, 0.3452], ["Se", "4i", 0.4689, 0, 0.7088]], "relaxed_in": "r²SCAN+rVV10", "starting_structure": "a guess, made by putting other elements into another crystal's structure, and relaxing or resizing it with learned potentials", "slab": {"atoms": 40, "thickness_A": 21.7, "surface_cell": {"a": 4.0, "b": 12.97, "gamma": 98.9}}}, "values": {"surface_energy_J_per_m2": 0.26, "ionisation_energy_eV": 5.26, "electron_affinity_eV": 4.66, "ionisation_energy_hse06_eV": 5.39, "electron_affinity_hse06_eV": 4.56, "gap_at_face_eV": 0.6, "tensile_surface_stress_averaged_over_directions_N_per_m": 0.1, "outer_atoms_move_out_from_slab_middle_A": {"Se": -0.02}}, "measured": ["Measured on Sb2Se3 (Pnma): electron affinity 4.15 eV.", "Measured on Sb2Se3 (orthorhombic, Pbnm setting, Pnma): ionisation energy 5.13 eV ((100) face, XPS valence band edge and secondary electron cut-off)."], "ground_state": {"method": "r²SCAN+rVV10", "program": "dft", "energy_above_hull_meV_per_atom": 16, "magnetic_order": "none"}, "notes_on_the_results": {"notes": ["Another cut of this face gives 0.31 J/m².", "The remaining notes are on the crystal's structure and ground state.", "The crystal lies 16 meV per atom above another structure of this formula, a measured one (COD 1537807) in space group Pnma, whose strongest bonds, judged by their lengths, form chains."]}, "run_times": {"this_property": ["The learned potential PET-OMat, first guess at the structure, which DFT may not use (10 atoms): 9 s on 4 vCPUs (AMD EPYC).", "The learned potential PET-OMat, screening and relaxations of candidate slabs, 3 runs (at most 128 atoms): from 58 s (1 face) to 3.7 min (16 faces) on 16 vCPUs (AMD EPYC), summing to 6.0 min.", "r²SCAN+rVV10 relaxation in a fixed cell, 10 runs (cell with vacuum): from 22 s (30 atoms, 18 k-points, 5 steps) to 1.7 min (40 atoms, 12 k-points, 14 steps) on 16 vCPUs (AMD EPYC), summing to 8.5 min.", "r²SCAN+rVV10 single point, 16 runs: from 7 s (10 atoms, 144 k-points) to 41 s (40 atoms, 24 k-points, cell with vacuum) on 16 vCPUs (AMD EPYC), summing to 5.5 min.", "r²SCAN+rVV10 single point, 2 runs: 21 s (20 atoms, 10 k-points, cell with vacuum) and 22 s (10 atoms, 120 k-points) on 4 vCPUs (AMD EPYC).", "r²SCAN+rVV10 single point with band energies, 5 runs (24 k-points, cell with vacuum): from 37 s (30 atoms, bands at 21 k-points) to 87 s (40 atoms, bands at 26 k-points) on 16 vCPUs (AMD EPYC), summing to 5.3 min.", "r²SCAN+rVV10 single point with band energies, 2 runs (10 atoms, bands at 1 k-point): 12 s (60 k-points) and 14 s (80 k-points) on 4 vCPUs (AMD EPYC).", "HSE06 single point with band energies (10 atoms, 60 k-points, bands at 7 k-points): 35 s on 16 vCPUs (AMD EPYC).", "HSE06 single point, 5 runs (10 k-points, cell with vacuum): from 5.5 min (20 atoms) to 2.7 h (30 atoms) on 16 vCPUs (AMD EPYC), summing to 4.6 h.", "Together these used 81 vCPU-hours.", "These runs were for 5 cuts of its faces together."]}}